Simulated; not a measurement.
{"formula": "V2Te2O9", "space_group": "P2_1/c", "property": "point defect", "of": {"defect": "interstitial O"}, "method": {"name": "r²SCAN supercell at one k-point, searched from several starting structures in PBEsol, relaxed in VASP, given its energies by single points in our DFT code, corrected for its size, and set against HSE06's band edges", "program": "VASP 6.6.1 for the supercells' structures, with our DFT code for their energies, our DFT code for the band edges and the permittivity, and pydefect 0.10.1 for the correction", "known_error": "This sort of defect wasn't checked systematically, but donors' levels deeper than 0.1 eV were 0.4 eV from measured ones on average, and anion vacancies' 0.6 eV; formation energies were 0.5 eV off for Schottky and Frenkel pairs, nearly all in halides, and a like calculation of neutral oxygen vacancies was 0.8 eV off. All those tests but the oxygen vacancies' had VASP's energies for the supercells, and not our DFT code's. The cells weren't relaxed again in our DFT code, which would usually change the energies only slightly. A capture's relaxation and emission peak are more sensitive to that."}, "notes": ["Charges from +4 to −2 were calculated, in a supercell of 104 atoms whose images lie 12.0 Å apart. There, at one mean-value k-point, away from Γ, VASP relaxed 25 defect structures with PBEsol, and then, with r²SCAN, the best at each charge that the defect held. A relaxation stops, often at its first step in the second functional, once it is predicted to gain under 4 meV more in the first or 8 meV in the second, and that gain is counted. One that runs out of steps may have up to 50 meV left. The size correction (after Kumagai and Oba) uses a static permittivity of 14 to 22 by axis.", "The remaining notes are on the crystal's structure and ground state.", "In our tests on thirteen oxides of pentavalent V, the gap in r²SCAN was from 13% narrower than the measured one to 30% wider, and more often wider."], "caution": "Some of these results are doubtful; see the notes after them.", "values": {"host_band_gap_eV": 3.23, "stable_charges": [4, 2, 0, -2], "further_charges_may_be_stable": true, "transition_levels": [{"charges": "+4/+2", "above_valence_band_eV": 0.59, "below_conduction_band_eV": 2.64}, {"charges": "+2/0", "above_valence_band_eV": 1.23, "below_conduction_band_eV": 2.0}, {"charges": "0/-2", "above_valence_band_eV": 2.48, "below_conduction_band_eV": 0.75}], "formation_energy_with_fermi_level_at_valence_band_top_eV": {"+4": -1.38, "+3": -0.75, "+2": -0.2, "+1": 1.56, "0": 2.27, "-1": 5.7, "-2": 7.23}, "formation_energy_with_fermi_level_in_mid_gap_eV": 2.27, "growth_for_these_energies": {"favours_the_defect": "most", "chemical_potentials_from_elements_at_0_K_eV": {"O": -1.1}, "in_equilibrium_with": ["O₂ gas at 1000 K and 1 bar"]}, "opposite_growth": {"chemical_potentials_from_elements_at_0_K_eV": {"O": -1.33}, "in_equilibrium_with": ["solid VO(TeO₃) from the Materials Project"], "adds_to_formation_energy_eV": 0.23}, "unpaired_electrons": {"+4": 0, "+2": 2, "0": 0, "-2": 0}, "capture_of_a_carrier": {"charge_before": 4, "captures": "electron", "zero_phonon_line_eV": 2.61, "relaxation_energy_eV": null, "mean_phonon_energy_meV": null, "huang_rhys_factor": null, "classical_barrier_to_nonradiative_capture_eV": null, "emission_peak_if_radiative_eV": null, "emission_width_at_300_K_eV": null}}, "structure": {"cell": {"a": 7.23, "b": 9.583, "c": 10.112, "beta": 93.96}, "sites": [["V", "4e", -0.0012, 0.249, 0.0397], ["V", "4e", 0.2915, 0.537, 0.2645], ["Te", "4e", 0.1377, 0.0205, 0.2881], ["Te", "4e", 0.4565, 0.2207, 0.5623], ["O", "4e", 0.0727, 0.6378, 0.57], ["O", "4e", 0.0611, 0.6394, 0.3058], ["O", "4e", 0.0951, 0.0601, 0.6739], ["O", "4e", 0.1695, 0.1512, 0.4292], ["O", "4e", 0.1906, 0.6417, 0.9498], ["O", "4e", 0.2435, 0.1963, 0.125], ["O", "4e", 0.3472, 0.0422, 0.8983], ["O", "4e", 0.4081, 0.7024, 0.2802], ["O", "4e", 0.4452, 0.0418, 0.6433]], "relaxed_in": "r²SCAN", "starting_structure": "a measured one from the Crystallography Open Database"}, "ground_state": {"method": "r²SCAN", "program": "our DFT code", "energy_above_hull_meV_per_atom": 0, "magnetic_order": "none"}, "notes_on_the_results": {"notes": ["Aligned by the mean electrostatic potential, HSE06's valence-band top lies 0.51 eV below r²SCAN's, and its conduction-band bottom 0.56 eV above r²SCAN's, whose gap is 2.16 eV with the supercell's settings. These values leave out spin–orbit coupling, which hardly changes the ground state's gap. Unless it is said below, a deep level stays put while those edges move, so its depth changes by that edge's shift.", "The formation energies and levels are from single points in our DFT code with r²SCAN, at the same k-point, on the structures that VASP relaxed: the perfect cell's and the defect's at charges of +4, +3, +2, +1, 0, −1 and −2. The elements' energies are our DFT code's too, as the chemical potentials are. The structures, the spins, the orbitals that decide which states count and the relaxation that follows a capture are VASP's. So are r²SCAN's own gap and band edges above, and the energy by which the perfect crystal traps a carrier, which therefore compares only roughly with the energies here.", "The level (+4/+2) takes more than one electron at once, but there the charge +3 lies 0.04 eV higher, so near that a negative U isn't shown. The level (+2/0) takes more than one electron at once (negative U), and there the charge +1 lies 0.53 eV higher. The level (0/−2) takes more than one electron at once (negative U), and there the charge −1 lies 0.95 eV higher.", "At a charge of −2, it has 1 Te at 1.88 Å and 1 V at 1.99 Å, and one O atom has moved 1.1 Å away from it. At a charge of 0, it has 1 O at 1.41 Å, and one O atom has moved 0.7 Å away from it. At a charge of +2, with two unpaired electrons and 93% of the atoms' spin on two O, it has 1 O at 1.21 Å, and one V atom has moved 1.1 Å away from it. At a charge of +4, it has 2 O at 1.42 Å, and 2 O atoms have moved 0.8 to 1.0 Å off their sites.", "From its element at 0 K, whatever else that would form, it costs 1.10 eV less.", "At a charge of +4 the defect can capture an electron from the conduction-band bottom, which frees 2.61 eV. The energy that the atoms then give to phonons is uncertain, since before they move the captured carrier may lie partly in a band, so it isn't given, and nor is what follows from it. Any error in HSE06's gap passes into these energies. This capture is at the level (+4/+3), 0.63 eV above the valence-band top and 2.61 eV below the conduction-band bottom. That isn't among the levels above, since the state at a charge of +3 misses being stable by 0.04 eV where it comes nearest. In that state, with one unpaired electron and 88% of the atoms' spin on three O, it has 2 O at 1.32 to 1.37 Å. The electron is taken from its band's edge, though by this method it first traps itself in this crystal, by 0.60 eV, which would lower the zero-phonon line by as much.", "At a charge of +4 at least one starting structure didn't settle, or rearranged the whole cell, and is left out. Not every starting structure settled in the search for a distortion that traps a hole at a charge of −2, so a lower state at a charge of −1 may have been missed.", "These further numbers aren't settled. At a charge of −1 the search for a trapped hole found one that is bound by 1.55 eV, but its level reached the gap's other edge, where this method can't follow it. The distortion that traps the hole costs 1.03 eV, so that its light would peak at 0.66 eV.", "O₂ is taken as no richer than at 1000 K and 1 bar, and all else is at 0 K. With the Fermi level less than 0.34 eV above the valence-band top its energy is below zero, so it would form until it had pushed the Fermi level back.", "By this method, the last electron at a charge of −2 is bound hardly more deeply, if at all, than one that traps itself in the perfect crystal, which gains 0.60 eV with its self-interaction avoided. So it may belong or pass to the host, and that charge may not be stable. Each charge's spin was chosen at a k-point that splits degenerate levels, and in PBEsol unless another came close there, so a higher one may be the true one. Only its likeliest places were calculated, so a lower one may have been missed. Only the nearest neighbours are listed, so longer bonds may be left out. In such a compound of V, HSE06's gap may be too wide as well as too narrow, and the levels' depths err with it. The edges' error also passes into the formation energies of charged states, and of those with a shallow or localised carrier."]}, "run_times": {"this_property": ["Our DFT code, r²SCAN single point (52 atoms, 16 k-points): 13 s on 16 vCPUs (AMD EPYC).", "Our DFT code, HSE06 single point with band energies (52 atoms, 16 k-points, bands at 3 k-points): 6.9 min on 32 vCPUs (AMD EPYC).", "Our DFT code, r²SCAN single point with band energies (52 atoms, 36 k-points, bands at 4 k-points): 22 s on 16 vCPUs (AMD EPYC).", "Our DFT code, r²SCAN DFPT Γ-point phonons, permittivity and Born charges with their ground state (52 atoms, 24 k-points, further k-points of its own for the field's response): 5.8 min on 16 vCPUs (AMD EPYC).", "pydefect, finite-size charge corrections, 47 runs: 2 to 9 s each on 4 vCPUs, summing to 2.2 min.", "Our DFT code, r²SCAN single point, 8 runs (1 k-point): from 35 s (105 atoms, charged cell) to 2.7 min (105 atoms, spin-polarised, charged cell) on 4 vCPUs (Intel Xeon), summing to 11 min.", "Its runs, timed or not, include those on the perfect crystal, and any on an element, but not those behind its hull of competing phases."]}}